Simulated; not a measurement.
{"formula": "PdN2F3", "space_group": "C2/m", "property": "a calculation that gave no result", "of": {"calculation": "a fit to the energies of spin orders", "settings": {"transition": "Néel"}}, "method": {"name": "a fit to the energies of spin orders, for the crystal as relaxed in r²SCAN+rVV10", "program": "The DFT code for the ground state"}, "notes": ["The remaining notes are on the crystal's structure and ground state.", "Without a U, the gap in r²SCAN+rVV10 of a compound with moments on an open d shell can be several times too narrow.", "r²SCAN+rVV10 can choose the wrong magnetic order, or give one to a crystal that really has none."], "structure": {"cell": {"a": 11.88, "b": 4.107, "c": 7.841, "beta": 115.25}, "sites": [["Pd", "4i", 0.114, 0, 0.1948], ["N", "4i", 0.306, 0, 0.2814], ["N", "4i", 0.4047, 0, 0.3118], ["F", "4i", 0.08, 0, 0.9237], ["F", "4i", 0.1328, 0, 0.4442], ["F", "4i", 0.3858, 0, 0.8142]], "relaxed_in": "r²SCAN+rVV10", "starting_structure": "a calculated one from the Alexandria database"}, "ground_state": {"method": "r²SCAN+rVV10", "program": "dft", "energy_above_hull_meV_per_atom": 111, "magnetic_order": "antiferromagnetic"}, "notes_on_the_results": {"notes": ["The calculation in r²SCAN+rVV10 gave no ordering temperature. The couplings were to be fitted to the energies of collinear orders. 16 runs were made, in cells of up to 24 atoms, of which 13 are left out, for moments that changed their sizes or directions. The k-meshes have 60 points. That leaves too few to fix the couplings, so there are no values. Spins that turn over or change size with their order don't follow a Heisenberg model.", "The remaining notes are on the crystal's structure and ground state.", "The crystal's relaxation began in space group P-1 with 12 atoms in the primitive cell, and ended within 0.03 Å of the higher symmetry of space group C2/m."]}, "run_times": {"this_calculation": ["r²SCAN+rVV10 single point, 29 runs (spin-polarised): from 11 s (12 atoms, 120 k-points) to 25 s (24 atoms, 64 k-points) on 16 vCPUs (AMD EPYC), summing to 7.8 min."]}}